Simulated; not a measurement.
{"formula": "YAuSe2", "space_group": "Pmn2_1", "property": "dielectric response", "method": {"name": "r²SCAN perturbation theory for the field, and r²SCAN+rVV10 finite displacements for the vibrations, at 0 K", "program": "dft", "known_error": "In our tests against measurements, in r²SCAN, electronic permittivities over 5, in transition metals' compounds, were typically 16% too high (12 crystals), and static ones under 20 in those compounds were 13% off (10, mostly measured at room temperature)."}, "notes": ["In our tests on crystals that have gaps under 1.5 eV and no Pb or Bi, the electronic permittivity was up to 40% off.", "The indices and the reflectance, at normal incidence, hold well below the gap and above the vibrations, and the polarisability is by Clausius and Mossotti's relation. A single permittivity is a mean over directions, and the single index and the reflectance follow from the mean electronic permittivity. The principal indices are listed lowest first, and the birefringence is their spread.", "Tensors have x along a and y in the plane of a and b, and a Born tensor is that of the atom at its site's listed position, with a row for each direction of the field. An element's sites are numbered in the structure's order.", "The listed frequencies are harmonic, at Γ and transverse, with each degenerate set given once. Stability away from Γ wasn't calculated.", "The static permittivity is for a cell that keeps its shape, so it leaves out any part from a piezoelectric strain.", "The values leave out spin–orbit coupling.", "The remaining notes are on the crystal's structure and ground state.", "The gap in r²SCAN+rVV10 is typically 20 to 30% too narrow, by our tests.", "With spin–orbit coupling a gap in r²SCAN+rVV10 is usually too narrow, so it needn't be nearer the real one than the gap without."], "values": {"static_permittivity": 19.8, "electronic_permittivity": 8.52, "ionic_permittivity": 11.3, "refractive_index": 2.92, "principal_refractive_indices": [2.78, 2.912, 3.057], "birefringence": 0.277, "reflectance_below_the_gap": 0.24, "electronic_polarisability_Å3_per_formula_unit": 17.0, "static_permittivity_tensor": [[16.0, 0, 0], [0, 23.1, 0], [0, 0, 20.3]], "electronic_permittivity_tensor": [[7.73, 0, 0], [0, 9.34, 0], [0, 0, 8.48]], "born_charges_e": [{"site": "Y", "mean": 4.31, "tensor": [[4.48, 0, 0], [0, 4.55, 0.19], [0, -0.35, 3.89]]}, {"site": "Au", "mean": 0.3, "tensor": [[-0.26, 0, 0], [0, 0.53, -0.32], [0, -0.08, 0.63]]}, {"site": "Se1", "mean": -2.14, "tensor": [[-2.0, 0, 0], [0, -2.41, -0.64], [0, -0.86, -2.02]]}, {"site": "Se2", "mean": -2.46, "tensor": [[-2.21, 0, 0], [0, -2.67, -0.66], [0, -0.74, -2.51]]}], "infrared_active_frequencies_cm-1": [37, 42, 44, 48, 55, 119, 125, 131, 159, 163, 167, 175, 181, 186, 212, 230, 236], "permittivity_that_each_adds": [0.42, 1.01, 0.52, 1.27, 1.93, 0.15, 0.32, 0.27, 2.09, 0.38, 1.94, 0.1, 0.02, 0.78, 0.05, 0.02, 0.02], "other_optical_frequencies_cm-1": [32, 59, 120, 161], "highest_polar_longitudinal_frequency_cm-1": 239}, "structure": {"cell": {"a": 4.243, "b": 7.33, "c": 6.412}, "sites": [["Y", "2a", 0, 0.2481, 0], ["Au", "2a", 0, 0.7626, 0.058], ["Se", "2a", 0, 0.5361, 0.3348], ["Se", "2a", 0, 0.9348, 0.7292]], "relaxed_in": "r²SCAN+rVV10", "starting_structure": "a calculated one from the Alexandria database"}, "ground_state": {"method": "r²SCAN+rVV10", "program": "dft", "energy_above_hull_meV_per_atom": 68, "magnetic_order": "none"}, "notes_on_the_results": {"notes": ["Of the 11.3 that the ions add to the mean permittivity, 2.09 comes from the vibration at 159 cm⁻¹ (kinetic energy 56% Y and 43% Se), 1.94 from that at 167 cm⁻¹ (55% Se and 42% Y) and 1.93 from that at 55 cm⁻¹ (40% Au, 31% Y and 29% Se). The lowest vibration that adds 0.1 or more is at 37 cm⁻¹ (75% Au and 17% Y), and adds 0.42. The polar vibrations' mean frequency, weighted by what each adds and taken over inverse squares, is 66 cm⁻¹.", "The lowest optical vibration's kinetic energy is 95% Au, and the highest one's 67% Se and 33% Au."]}, "run_times": {"this_property": ["r²SCAN+rVV10 finite-difference Γ-point phonons with their ground state (8 atoms, 90 k-points): 44 s on 16 vCPUs (AMD EPYC).", "r²SCAN DFPT permittivity and Born charges with their ground state (8 atoms, 90 k-points, further k-points of its own for the field's response): 44 s on 16 vCPUs (AMD EPYC).", "Together these used 23 vCPU-minutes."]}}